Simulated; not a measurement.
{"material": "amorphous Ge₂₃S₇₇", "family": "selector and phase-change alloys", "design": {"base": "S", "second": "Ge", "second_percent": 23, "third": null, "third_percent": 0, "fourth": null, "fourth_percent": 0}, "nominal_atomic_percent": {"Ge": 23.0, "S": 77.0}, "method": "One cell of this glass, which learned potentials quenched from the melt and DFT then relaxed. One cell's values scatter about the glass's. The melts were cooled under a load, which was chosen to bring six trial glasses near their measured densities. So fast a quench leaves more disorder than a real glass has, and the composition may really crystallise or unmix. VASP then calculated the cells in r²SCAN+rVV10 at one k-point, without spin. A cell counts as relaxed if no force is over 0.15 eV/Å. A learned potential proposes how the ions follow a strain or a field, and directions in which it slides are pinned. That can leave one cell's modulus a fifth too high. The moduli are Voigt's averages, an upper bound. Neighbours are counted within 0.4 Å of the sum of their covalent radii but not across four-membered rings, and their means are over the atoms. The mean bond length averages each kind of bond's median. The formation energy is from the elements' crystals and molecules, whose runs had their own cutoff and k-meshes, with no correction. The electrons' responses are plain r²SCAN's. The spectrum is of independent electrons on a finer mesh, with the empty bands raised by HSE06's shift. Tauc's line is fitted where α is 100,000 to 400,000 per cm. The index is at 1550 nm, from that spectrum alone. The index leaves out the defects' absorption, below the Tauc gap or under 0.25 eV in r²SCAN. A nearly gapless cell's index can be a fifth from the others'.", "check_against_measurements": {"summary": "Against measurements on chalcogenide films and glasses, this method's mean error, and its root-mean-square error in a change, were: density 3% low and 4% (32 cases, and 1 with no value); Young's modulus 14% low and 20% (32 cases); index 7% high and 11% (18 cases); dielectric constant κ 4% high and 24% (8 cases, and 2 with no value); Tauc gap 22% low and 29% (27 cases). Over amorphous materials of all sorts, they were 1% high and 2% for 50 bond lengths, and 1% high and 13% for 53 coordination numbers. Between like materials the Tauc gap did no better than predicting no change. There were too few cases to judge dielectric constant κ. No formation energy or thermal conductivity was compared.", "properties": {"density": {"bar": "met", "least_change_taken_as_resolved": "10%"}, "Young's modulus": {"bar": "missed, with an error in a change of 20%, against a bar of 13% and 44% for predicting no change", "least_change_taken_as_resolved": "22%"}, "refractive index": {"bar": "missed, with an error in a change of 11%, against a bar of 3.5% and 22% for predicting no change", "least_change_taken_as_resolved": "13%"}, "mean bond length": {"bar": "missed, with an error in a change of 2.7% among films, against a bar of 2% and 22% for predicting no change", "least_change_taken_as_resolved": "4%"}, "mean coordination number": {"bar": "missed, with an error in a change of 13% (15% among films), against a bar of 10% and 69% for predicting no change", "least_change_taken_as_resolved": "17%"}}, "failed": {"Tauc gap, between like materials": "an error in a change of 29%, against a bar of 9% and 24% for predicting no change"}}, "atoms_in_the_cell": {"Ge": 23, "S": 77}, "density_g_per_cm3": 2.514, "youngs_modulus_gpa": 13.837, "mean_coordination": 2.46, "mean_bond_length_angstrom": 2.193, "formation_energy_ev_per_atom": -0.171, "bulk_modulus_gpa": 11.323, "shear_modulus_gpa": 5.337, "failures": [], "structure_from_the_learned_potential": {"cubic_cell_side_angstrom": 13.89, "positions_angstrom": {"Ge": [[0.625, 12.549, 2.965], [13.655, 12.19, 11.071], [5.33, 6.216, 8.965], [11.647, 9.599, 10.579], [0.033, 10.127, 5.178], [11.634, 6.612, 9.143], [8.125, 0.126, 6.848], [5.02, 0.883, 11.683], [10.94, 9.063, 0.151], [4.545, 4.384, 11.952], [7.608, 12.839, 1.778], [12.977, 0.893, 2.066], [12.14, 3.567, 1.302], [12.624, 3.696, 8.086], [4.473, 0.228, 1.301], [8.06, 9.486, 1.811], [3.952, 4.788, 1.316], [11.55, 6.26, 0.465], [13.657, 1.241, 9.778], [7.334, 0.507, 10.004], [9.074, 7.926, 4.816], [5.102, 5.616, 5.612], [6.291, 8.892, 6.857]], "S": [[2.938, 5.162, 5.133], [3.388, 10.112, 13.755], [0.436, 3.321, 9.503], [2.982, 7.926, 2.374], [6.643, 8.008, 8.863], [2.332, 8.37, 0.545], [4.179, 1.311, 6.927], [8.661, 6.111, 6.125], [13.855, 2.891, 2.528], [2.274, 4.016, 6.687], [3.861, 12.43, 2.69], [1.147, 8.265, 5.697], [6.466, 13.522, 5.403], [10.561, 3.451, 8.929], [2.495, 13.367, 3.879], [0.325, 13.337, 0.909], [2.827, 5.793, 12.255], [10.719, 4.948, 10.324], [0.713, 11.94, 6.398], [1.298, 13.569, 10.246], [5.356, 13.369, 9.978], [2.948, 1.833, 1.286], [3.594, 2.517, 11.163], [8.003, 7.549, 2.883], [6.205, 5.314, 10.805], [11.318, 8.175, 4.692], [11.194, 1.591, 0.934], [3.486, 3.143, 2.77], [3.961, 11.28, 5.98], [4.898, 7.856, 5.509], [12.751, 5.77, 7.403], [9.836, 7.247, 13.342], [0.513, 10.349, 3.0], [9.931, 0.789, 5.683], [2.354, 11.351, 7.392], [10.158, 10.252, 1.858], [0.483, 10.606, 12.496], [4.68, 6.737, 2.17], [2.087, 4.956, 0.105], [8.0, 12.355, 13.473], [6.451, 4.777, 4.013], [5.397, 10.917, 7.367], [5.61, 4.09, 13.887], [11.066, 10.619, 12.471], [12.574, 4.623, 13.279], [6.505, 0.892, 1.898], [4.222, 13.298, 13.148], [5.514, 1.421, 5.287], [0.929, 8.297, 7.755], [5.752, 4.639, 7.476], [9.585, 13.2, 2.779], [8.645, 12.218, 8.126], [7.555, 1.784, 8.206], [6.586, 10.934, 13.128], [2.42, 1.994, 6.209], [12.554, 1.464, 11.683], [2.716, 8.534, 8.658], [9.641, 9.072, 9.788], [12.919, 2.109, 6.577], [11.702, 10.068, 5.508], [6.682, 11.002, 2.693], [2.44, 10.111, 11.975], [7.429, 9.109, 13.56], [10.348, 8.107, 8.117], [12.811, 13.599, 3.954], [8.203, 9.652, 5.932], [8.245, 4.474, 4.997], [12.811, 8.058, 0.797], [12.462, 0.608, 7.926], [9.35, 1.117, 3.775], [3.134, 6.538, 9.224], [12.007, 13.405, 12.057], [7.107, 1.69, 11.871], [10.915, 5.14, 2.288], [12.695, 11.121, 9.344], [9.13, 13.075, 9.936], [12.819, 7.703, 10.704]]}}, "structure_relaxed_by_dft": {"cubic_cell_side_angstrom": 13.983, "positions_angstrom": {"Ge": [[0.611, 12.624, 2.995], [13.708, 12.274, 11.172], [5.312, 6.245, 8.99], [11.687, 9.685, 10.636], [0.035, 10.187, 5.239], [11.708, 6.652, 9.212], [8.197, 0.167, 6.902], [5.059, 0.853, 11.751], [11.018, 9.132, 0.157], [4.545, 4.364, 11.995], [7.7, 12.939, 1.823], [13.08, 0.893, 2.045], [12.268, 3.6, 1.29], [12.749, 3.707, 8.182], [4.511, 0.171, 1.298], [8.135, 9.564, 1.864], [3.984, 4.777, 1.298], [11.664, 6.318, 0.472], [13.751, 1.236, 9.88], [7.394, 0.487, 10.066], [9.147, 7.993, 4.872], [5.099, 5.667, 5.616], [6.295, 8.953, 6.866]], "S": [[2.929, 5.178, 5.142], [3.339, 10.227, 13.851], [0.465, 3.317, 9.62], [2.918, 7.892, 2.33], [6.62, 8.043, 8.882], [2.373, 8.398, 0.493], [4.254, 1.412, 7.019], [8.703, 6.146, 6.131], [0.02, 2.89, 2.477], [2.3, 4.041, 6.723], [3.853, 12.48, 2.696], [1.125, 8.311, 5.749], [6.511, 13.681, 5.468], [10.677, 3.48, 9.014], [2.508, 13.438, 3.888], [0.319, 13.38, 0.917], [2.846, 5.792, 12.335], [10.826, 4.978, 10.408], [0.716, 12.001, 6.451], [1.29, 13.62, 10.339], [5.401, 13.459, 10.013], [2.999, 1.789, 1.262], [3.591, 2.47, 11.259], [8.064, 7.614, 2.94], [6.19, 5.311, 10.816], [11.398, 8.252, 4.725], [11.285, 1.629, 0.942], [3.524, 3.109, 2.742], [4.022, 11.466, 5.979], [4.89, 7.915, 5.522], [12.906, 5.803, 7.515], [9.91, 7.303, 13.49], [0.497, 10.411, 3.043], [10.014, 0.819, 5.719], [2.397, 11.435, 7.387], [10.241, 10.333, 1.876], [0.457, 10.619, 12.513], [4.653, 6.733, 2.231], [2.112, 4.949, 0.085], [8.088, 12.468, 13.617], [6.47, 4.862, 4.005], [5.449, 11.024, 7.333], [5.625, 4.075, 13.93], [11.108, 10.685, 12.553], [12.69, 4.679, 13.365], [6.528, 0.862, 1.955], [4.299, 13.329, 13.219], [5.594, 1.502, 5.385], [0.906, 8.395, 7.829], [5.778, 4.695, 7.468], [9.685, 13.354, 2.805], [8.664, 12.308, 8.167], [7.632, 1.814, 8.283], [6.651, 11.05, 13.334], [2.479, 2.023, 6.273], [12.627, 1.466, 11.78], [2.7, 8.583, 8.712], [9.694, 9.138, 9.802], [13.043, 2.099, 6.671], [11.802, 10.102, 5.618], [6.781, 11.098, 2.761], [2.459, 10.204, 12.053], [7.509, 9.209, 13.706], [10.401, 8.125, 8.161], [12.899, 13.728, 3.964], [8.252, 9.701, 6.002], [8.269, 4.541, 4.964], [12.914, 8.138, 0.777], [12.511, 0.639, 8.034], [9.418, 1.167, 3.815], [3.106, 6.588, 9.249], [12.063, 13.501, 12.15], [7.137, 1.684, 11.939], [11.082, 5.184, 2.314], [12.728, 11.239, 9.421], [9.18, 13.128, 9.988], [12.874, 7.789, 10.767]]}}, "run_times": ["melt and quench on a learned NEP in LAMMPS, and an anneal on PET-MAD-S 1.6, 6 runs (100 atoms): 1,222 to 1,445 s each on 4 vCPUs (AMD EPYC).", "r²SCAN+rVV10 relaxation in VASP, 6 runs (100 atoms): 386 to 576 s each on 16 vCPUs (AMD EPYC).", "r²SCAN response to a field in VASP, 4 runs (100 atoms): 955 to 3,408 s each on 16 vCPUs (AMD EPYC, Intel Xeon).", "r²SCAN+rVV10 force constants in VASP, 4 runs (100 atoms): 609 to 1,953 s each on 16 vCPUs (AMD EPYC).", "r²SCAN+rVV10 elastic constants in VASP, 6 runs (100 atoms): 952 to 1,793 s each on 16 vCPUs (AMD EPYC).", "HSE06 levels in VASP, 4 runs (100 atoms): 140 to 211 s each on 16 vCPUs (AMD EPYC, Intel Xeon).", "r²SCAN optical spectrum in VASP, 4 runs (100 atoms): 555 to 1,310 s each on 16 vCPUs (AMD EPYC, Intel Xeon)."]}